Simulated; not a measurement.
{"formula": "K2Hg2NiBr8", "space_group": "P-1", "property": "magnetic ordering temperature, exchange couplings and magnons", "method": {"name": "r²SCAN+U+rVV10 (U = 2.4 eV on Ni) fit to collinear orders' energies, with a classical Monte Carlo", "program": "The DFT code and UppASD 6.0.2", "known_error": "On oxides and fluorides with a U it was mostly too low, and came within a quarter of the measured ordering temperature for 7 of 9 in our first test but only 1 of 11 in a second, where it gave 0.1 to 2 times the measured one, and it was far too high for a ferromagnetic iodide."}, "notes": ["These values belong to the calculated collinear order, which may well not be the real one, and another order would have others.", "The couplings are from the energies of collinear orders, with the relaxed crystal held. 11 runs were made, in cells of up to 52 atoms. The k-meshes have 6 to 12 points.", "The model leaves out anisotropy, which can hold a collinear order against a small gain.", "The Curie–Weiss temperature is much rougher than an ordering temperature, and can have the wrong sign where couplings compete.", "A coupling's neighbours are the number of such pairs that an atom of its first site has, on average.", "With the same couplings, quantum spins S would have mean-field and Curie–Weiss temperatures (S + 1)/S times as large as these classical ones.", "With a U the couplings and magnons may still be too strong. Classical spins order too low, which can hide that in the temperature.", "The values leave out spin–orbit coupling.", "The remaining notes are on the crystal's structure and ground state.", "The crystal's structure is within 0.1 Å of space group C2/m.", "In our tests on five chlorides and bromides, the gap in r²SCAN with a U was up to 1.5 eV too narrow.", "r²SCAN+U+rVV10 can choose the wrong magnetic order, or give one to a crystal that really has none.", "With a U, an order of the d orbitals can distort a crystal far more than it really does."], "caution": "Some of these results are doubtful; see the notes after them.", "structure": {"cell": {"a": 6.858, "b": 6.871, "c": 9.696, "alpha": 76.12, "beta": 75.74, "gamma": 62.59}, "sites": [["K", "2i", 0.4012, 0.4037, 0.8292], ["Hg", "2i", 0.1356, 0.1374, 0.6067], ["Ni", "1a", 0, 0, 0], ["Br", "2i", 0.0802, 0.087, 0.2947], ["Br", "2i", 0.1023, 0.618, 0.1286], ["Br", "2i", 0.3564, 0.3523, 0.4971], ["Br", "2i", 0.3847, 0.8983, 0.8741]], "relaxed_in": "r²SCAN+U+rVV10 (U = 2.4 eV on Ni)", "starting_structure": "a calculated one, made by putting other elements into a structure from the Materials Project or the Crystallography Open Database and relaxing it with the learned potential PET-OMat"}, "values": {"neel_temperature_K": null, "mean_field_temperature_K": 21, "curie_weiss_temperature_K": -21, "model_keeps_the_order": false, "magnon_bandwidth_meV": null, "mean_spins_with_what_they_induce_μB": {"Ni": 2.0}, "chief_couplings": [{"pair": "Ni–Ni", "distance_Å": 6.86, "neighbours": 2, "spins": "opposed", "J_meV": 0.01}, {"pair": "Ni–Ni", "distance_Å": 7.13, "neighbours": 2, "spins": "opposed", "J_meV": -2.69}]}, "ground_state": {"method": "r²SCAN+U+rVV10", "program": "dft", "energy_above_hull_meV_per_atom": 61, "magnetic_order": "antiferromagnetic"}, "notes_on_the_results": {"notes": ["They are fitted to E = −Σ J e·e over pairs of unit vectors, so a positive J favours parallel spins. There are 4 couplings, out to 9.7 Å, which take in those of longer bonds. Of the couplings, 2 are too small to tell from none, and taken as none. The fit misses the energies by 0.01 meV per spin, where those energies span 5.4 meV per spin.", "All of one atom's couplings add up to: Ni +5.36 meV. In such a sum each counts as positive where it favours this order. In the model, parallel spins lie 5.4 meV per spin above this order, with the structure held.", "Cooled in UppASD, the model ends in a spiral or canted state, 0.02 meV per spin below this order. That gain is 0.9% of the cooled state's energy. In that state the Ni–Ni pairs at 6.86 Å that are opposed in this order have a mean cosine of +1.00.", "In a classical Monte Carlo (UppASD) the cooled state orders at 1.6 K, against 21 K in mean field. Since that state isn't the collinear order that was calculated, only the mean-field figure, which is nearly the same for both, is given as a value. Its couplings of over a twentieth of the strongest join the spins only into chains. The Monte Carlo's figure then rests on what little holds the order together, and on the shape of the sample that was simulated, so it isn't given as a value. Whether and where the real crystal orders would also depend on quantum fluctuations and on the anisotropy, which is left out.", "The remaining notes are on the crystal's structure and ground state.", "The crystal's relaxation began in space group C2/m with 13 atoms in the primitive cell, and didn't keep that symmetry."]}, "run_times": {"this_property": ["r²SCAN+U+rVV10 single point, 11 runs (spin-polarised): from 17 s (26 atoms, 12 k-points) to 56 s (52 atoms, 8 k-points) on 16 vCPUs (Intel Xeon), summing to 7.0 min.", "UppASD, classical Heisenberg Monte Carlo temperature scan with the model's ground state (2 spins and 4 couplings per cell, supercells of some thousands of spins): 45 s on 16 vCPUs (AMD EPYC).", "Together these used 2.1 vCPU-hours."]}}